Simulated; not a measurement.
{"material": "amorphous Y₀.₇Si₀.₃O₁.₆₅ on Ga₂AsSb", "family": "amorphous insulators on silicon, germanium and other cubic channels", "design": {"channel": "Ga2AsSb", "host": "Y", "guest": "Si", "share": 0.3, "nitrogen": 0}, "what": "one periodic stack of amorphous Y₀.₇Si₀.₃O₁.₆₅ and Ga₂AsSb(001), with two interfaces", "formula": "Ga48Y38As20O101Sb20Si16", "method": "A stack is periodic, with two abrupt interfaces on Ga₂AsSb(001), and has no native oxide, interlayer, hydrogen or fixed charge. Both of the channel's faces end in Ga. The insulator has just enough extra anions to take the electrons of the faces' cut bonds. The channel is an unstrained, ordered cell of eight atoms, and not a random alloy. The insulator was melted and quenched between the faces by the learned potential PET-MAD, with every mass set to 25 u, under restraints that keep the channel whole, its back bonds free of anions, the anions apart and the film unpolarised. Then r²SCAN relaxed it for up to about eight steps at one k-point, with the channel's inner planes held, and lined up the two sides by the potentials at their atoms. The insulator's edges are medians over 6 cells of the glass alone, which PET-MAD quenched and r²SCAN relaxed. They are from PBE0 with 1/ε∞ of exact exchange, in one snapshot of PET-MAD's zero-point and 300 K vibrations. The channel's edges are HSE06's at r²SCAN's lattice, with the valence edge raised as spin–orbit coupling raises r²SCAN's. The code is our DFT code, but for the channel's lattice and spin–orbit shift and the glass's ε∞, which are VASP's.", "check_against_measurements": {"summary": "This method failed its check, against internal photoemission from one group on 12 channels and photoemission from seven groups on silicon. Between channels, a change in the insulator's conduction edge over the channel's valence edge was 0.68 eV off (root mean square), where 0.5 was allowed and predicting no change gives 0.70. A change of insulator was 0.69 eV off for electrons, against 0.64, and 0.87 for holes, against 0.92. Without silica, both were about twice as far off as predicting no change. Against internal photoemission, the conduction edges of insulators other than silica lay 0.5 eV too low on silicon, on average, and 0.5 eV too high on germanium. Barriers for holes were 0.7 eV too high on average, and Al₂O₃'s and HfO₂'s on silicon 0.9 to 2.3 eV too high. Nine of the alloy channels weren't compared, SiGe among them. The channel's gap, which the barrier for electrons subtracts, is unchecked, as are the density, the permittivity and the bonds.", "properties": {}}, "caveats": ["The potential feels no long-range field, and it sets where the ions near the interface end up, and so the interface's dipole. Melting eight pairs again in r²SCAN moved their mean barriers by up to 0.7 eV, and the standard errors leave that out.", "A stack has a gap if r²SCAN gives it over 0.3 eV at its one k-point. The others are averaged in, and the mean is unsound if they are the majority.", "By our own rule, a cell is partly crystallised if its cations' strongest Bragg peak is over half a perfect crystal's. Glassy ones have 0.15 to 0.4 of it, and some lie between.", "The hybrid's gaps of these glasses can miss those of real films by about 2 eV either way. Silica's is 9.9 eV against a measured 8.9 (Afanas'ev and Stesmans, 2000)."], "this_stack": {"electron_barrier_ev": 3.373, "hole_barrier_ev": 2.772, "r2scan_gap_at_one_k_point_ev": 1.293}, "mean_of_all_stacks": {"electron_barrier_ev": 2.534, "hole_barrier_ev": 3.611, "percent_with_a_gap": 100.0}, "partly_crystallised": false, "strongest_bragg_peak_of_the_cations": 0.242, "mean_atom_of_the_channel_faces": {"bonds_to_insulator_anions": 1.938, "bonds_to_insulator_cations": 0.0, "bonds_along_the_face": 0.0, "share_with_under_four_bonds": 0.062}, "largest_force_left_ev_angstrom": 0.083, "quench_ps": 13.8, "structure_from_learned_potential": {"lattice_angstrom": [[11.814, 0.0, 0.0], [0.0, 11.814, 0.0], [0.0, 0.0, 32.676]], "sites_fractional": [["Ga", 0.0702, 0.0404, 0.4568], ["Ga", 0.2576, 0.2716, 0.4402], ["Ga", 0.0641, 0.5384, 0.4542], ["Ga", 0.2568, 0.7687, 0.4565], ["Ga", 0.5361, 0.0121, 0.4448], ["Ga", 0.7253, 0.2144, 0.4547], ["Ga", 0.4878, 0.443, 0.4524], ["Ga", 0.738, 0.7802, 0.4615], ["As", 0.1297, 0.3928, 0.4024], ["Sb", 0.3867, 0.1282, 0.4035], ["As", 0.1417, 0.8878, 0.4093], ["Sb", 0.3932, 0.6282, 0.4135], ["As", 0.6302, 0.3586, 0.4075], ["Sb", 0.8923, 0.1234, 0.4128], ["As", 0.6379, 0.8746, 0.4037], ["Sb", 0.8798, 0.6347, 0.4195], ["Ga", 0.0087, 0.2536, 0.3626], ["Ga", 0.2475, 0.005, 0.3607], ["Ga", 0.0092, 0.7534, 0.3658], ["Ga", 0.2534, 0.5147, 0.3617], ["Ga", 0.5144, 0.2525, 0.3588], ["Ga", 0.7551, 0.0067, 0.3626], ["Ga", 0.5135, 0.7511, 0.3621], ["Ga", 0.7484, 0.5045, 0.3662], ["As", 0.125, 0.125, 0.3163], ["Sb", 0.375, 0.375, 0.3163], ["As", 0.125, 0.625, 0.3163], ["Sb", 0.375, 0.875, 0.3163], ["As", 0.625, 0.125, 0.3163], ["Sb", 0.875, 0.375, 0.3163], ["As", 0.625, 0.625, 0.3163], ["Sb", 0.875, 0.875, 0.3163], ["Ga", 0.0087, 0.0, 0.2711], ["Ga", 0.2413, 0.25, 0.2711], ["Ga", 0.0087, 0.5, 0.2711], ["Ga", 0.2413, 0.75, 0.2711], ["Ga", 0.5087, 0.0, 0.2711], ["Ga", 0.7413, 0.25, 0.2711], ["Ga", 0.5087, 0.5, 0.2711], ["Ga", 0.7413, 0.75, 0.2711], ["As", 0.125, 0.375, 0.226], ["Sb", 0.375, 0.125, 0.226], ["As", 0.125, 0.875, 0.226], ["Sb", 0.375, 0.625, 0.226], ["As", 0.625, 0.375, 0.226], ["Sb", 0.875, 0.125, 0.226], ["As", 0.625, 0.875, 0.226], ["Sb", 0.875, 0.625, 0.226], ["Ga", 0.0087, 0.25, 0.1808], ["Ga", 0.2413, 0.0, 0.1808], ["Ga", 0.0087, 0.75, 0.1808], ["Ga", 0.2413, 0.5, 0.1808], ["Ga", 0.5087, 0.25, 0.1808], ["Ga", 0.7413, 0.0, 0.1808], ["Ga", 0.5087, 0.75, 0.1808], ["Ga", 0.7413, 0.5, 0.1808], ["As", 0.125, 0.125, 0.1356], ["Sb", 0.375, 0.375, 0.1356], ["As", 0.125, 0.625, 0.1356], ["Sb", 0.375, 0.875, 0.1356], ["As", 0.625, 0.125, 0.1356], ["Sb", 0.875, 0.375, 0.1356], ["As", 0.625, 0.625, 0.1356], ["Sb", 0.875, 0.875, 0.1356], ["Ga", 0.0035, 0.0067, 0.0922], ["Ga", 0.2402, 0.2502, 0.0893], ["Ga", 0.0048, 0.5025, 0.0869], ["Ga", 0.2334, 0.7581, 0.0927], ["Ga", 0.5147, 0.9966, 0.0876], ["Ga", 0.7415, 0.2464, 0.0907], ["Ga", 0.5081, 0.5038, 0.0939], ["Ga", 0.7435, 0.744, 0.0864], ["As", 0.1245, 0.3766, 0.0425], ["Sb", 0.3691, 0.1184, 0.0423], ["As", 0.1261, 0.8911, 0.0483], ["Sb", 0.3646, 0.6257, 0.0527], ["As", 0.6271, 0.3853, 0.0496], ["Sb", 0.8695, 0.1185, 0.0441], ["As", 0.6268, 0.8673, 0.0397], ["Sb", 0.8732, 0.62, 0.0343], ["Ga", 0.0095, 0.2412, 0.0014], ["Ga", 0.2044, 0.0288, 0.996], ["Ga", 0.0128, 0.7793, 0.0018], ["Ga", 0.2634, 0.491, 0.0011], ["Ga", 0.4613, 0.3035, 0.0194], ["Ga", 0.7861, 0.9573, 0.996], ["Ga", 0.49, 0.735, 0.0024], ["Ga", 0.699, 0.5126, 0.9922], ["O", 0.1588, 0.1695, 0.4721], ["O", 0.9259, 0.8026, 0.5448], ["O", 0.7157, 0.0193, 0.9521], ["O", 0.1689, 0.9692, 0.8117], ["O", 0.9121, 0.7998, 0.6861], ["O", 0.7186, 0.2265, 0.6661], ["Y", 0.8381, 0.6448, 0.5618], ["O", 0.2221, 0.8735, 0.5963], ["O", 0.794, 0.2263, 0.5895], ["Y", 0.2848, 0.5276, 0.5175], ["O", 0.45, 0.475, 0.7455], ["O", 0.4639, 0.6914, 0.694], ["O", 0.3197, 0.0773, 0.8753], ["O", 0.3475, 0.3807, 0.4711], ["O", 0.7765, 0.558, 0.865], ["O", 0.1183, 0.7506, 0.9581], ["O", 0.4928, 0.4566, 0.6396], ["Y", 0.1422, 0.559, 0.6229], ["O", 0.0903, 0.4542, 0.504], ["Y", 0.3679, 0.4092, 0.6869], ["O", 0.8726, 0.0329, 0.5485], ["O", 0.8185, 0.6726, 0.6277], ["O", 0.2236, 0.2066, 0.7779], ["Y", 0.5406, 0.3277, 0.7752], ["O", 0.3625, 0.7712, 0.9678], ["O", 0.5687, 0.8979, 0.9059], ["Y", 0.66, 0.7226, 0.8852], ["O", 0.2836, 0.8333, 0.5116], ["O", 0.9242, 0.2858, 0.6493], ["O", 0.2713, 0.7555, 0.8979], ["Y", 0.0329, 0.4067, 0.6989], ["Si", 0.5831, 0.6016, 0.5249], ["Y", 0.9509, 0.8331, 0.9086], ["Si", 0.7935, 0.2984, 0.6333], ["O", 0.6042, 0.9865, 0.6855], ["O", 0.1502, 0.1348, 0.5808], ["O", 0.0005, 0.4286, 0.8368], ["O", 0.035, 0.9474, 0.5027], ["O", 0.0339, 0.2328, 0.727], ["Y", 0.7874, 0.9503, 0.6656], ["Y", 0.4885, 0.4973, 0.9366], ["Y", 0.7267, 0.1149, 0.8109], ["O", 0.0559, 0.9687, 0.884], ["O", 0.2701, 0.7972, 0.6988], ["Si", 0.5315, 0.8606, 0.8057], ["O", 0.3544, 0.6783, 0.7815], ["O", 0.9463, 0.4917, 0.9202], ["O", 0.8221, 0.6858, 0.9255], ["Y", 0.0239, 0.5969, 0.802], ["O", 0.4501, 0.9201, 0.4762], ["O", 0.5793, 0.7359, 0.823], ["O", 0.4267, 0.2515, 0.8232], ["O", 0.5228, 0.8282, 0.7571], ["O", 0.951, 0.0037, 0.638], ["O", 0.6563, 0.4223, 0.9481], ["Si", 0.8793, 0.5939, 0.8953], ["Y", 0.4489, 0.3287, 0.5925], ["O", 0.8662, 0.4816, 0.5249], ["O", 0.8376, 0.4067, 0.7176], ["Y", 0.2823, 0.5068, 0.777], ["O", 0.63, 0.0996, 0.4761], ["O", 0.4247, 0.1917, 0.6327], ["O", 0.3042, 0.6462, 0.6403], ["O", 0.0394, 0.7405, 0.6226], ["Y", 0.5397, 0.6359, 0.7555], ["O", 0.0783, 0.1506, 0.8449], ["O", 0.0141, 0.3175, 0.5571], ["O", 0.4834, 0.3477, 0.895], ["Y", 0.9722, 0.1486, 0.598], ["Si", 0.3927, 0.3486, 0.8565], ["O", 0.7717, 0.2511, 0.5054], ["Y", 0.6929, 0.1087, 0.5448], ["O", 0.9948, 0.5786, 0.6701], ["O", 0.3859, 0.399, 0.9849], ["O", 0.1098, 0.1435, 0.976], ["O", 0.061, 0.3095, 0.9139], ["O", 0.5807, 0.2584, 0.5577], ["O", 0.6645, 0.2867, 0.834], ["O", 0.3463, 0.0502, 0.5366], ["O", 0.8687, 0.2432, 0.7913], ["Y", 0.1798, 0.2485, 0.5344], ["O", 0.7796, 0.8867, 0.8883], ["Y", 0.6581, 0.271, 0.8999], ["Si", 0.9363, 0.6952, 0.6537], ["Si", 0.5509, 0.8845, 0.5996], ["O", 0.6933, 0.5887, 0.7088], ["O", 0.2001, 0.575, 0.8352], ["Si", 0.2499, 0.7148, 0.9451], ["O", 0.7437, 0.4212, 0.6199], ["O", 0.3387, 0.9959, 0.7461], ["O", 0.5802, 0.6188, 0.9807], ["Y", 0.2326, 0.8386, 0.7679], ["Y", 0.5565, 0.1632, 0.6874], ["O", 0.8073, 0.9011, 0.487], ["O", 0.6569, 0.9684, 0.5953], ["O", 0.1043, 0.454, 0.7609], ["Y", 0.0593, 0.2806, 0.7947], ["O", 0.6085, 0.9711, 0.8108], ["Y", 0.4501, 0.8963, 0.7014], ["O", 0.5709, 0.7506, 0.6102], ["O", 0.4327, 0.2626, 0.7199], ["O", 0.0672, 0.7582, 0.7753], ["O", 0.8374, 0.0198, 0.7224], ["Y", 0.3679, 0.7395, 0.5884], ["O", 0.4503, 0.6276, 0.5356], ["O", 0.4082, 0.4695, 0.8317], ["Y", 0.1303, 0.4689, 0.8843], ["O", 0.4061, 0.8738, 0.8296], ["O", 0.6794, 0.0931, 0.8801], ["Y", 0.1192, 0.796, 0.5514], ["Y", 0.1685, 0.1431, 0.9059], ["Si", 0.9922, 0.4444, 0.5405], ["O", 0.4774, 0.8763, 0.5541], ["O", 0.2573, 0.9964, 0.9462], ["Y", 0.6369, 0.5799, 0.6414], ["Si", 0.0567, 0.0155, 0.8364], ["Y", 0.3757, 0.9228, 0.9026], ["O", 0.2939, 0.3811, 0.5581], ["O", 0.579, 0.4823, 0.4984], ["Si", 0.9052, 0.9245, 0.5206], ["O", 0.2709, 0.5684, 0.7115], ["O", 0.8623, 0.5721, 0.7702], ["Si", 0.9325, 0.3498, 0.9234], ["Si", 0.6851, 0.9757, 0.9061], ["O", 0.6576, 0.5643, 0.5658], ["O", 0.8354, 0.317, 0.8907], ["O", 0.2549, 0.5711, 0.9486], ["O", 0.4413, 0.916, 0.6286], ["O", 0.007, 0.5458, 0.5741], ["Y", 0.1042, 0.9017, 0.6582], ["O", 0.6764, 0.4664, 0.774], ["O", 0.6698, 0.6966, 0.5048], ["Y", 0.9503, 0.8915, 0.7532], ["O", 0.5015, 0.6367, 0.8958], ["O", 0.2166, 0.0443, 0.6613], ["O", 0.9811, 0.6633, 0.8716], ["Y", 0.8096, 0.4021, 0.8247], ["O", 0.1654, 0.6483, 0.4765], ["Si", 0.3265, 0.6743, 0.6885], ["Y", 0.717, 0.3782, 0.5477], ["Y", 0.3722, 0.6665, 0.8485], ["O", 0.2641, 0.3385, 0.8748], ["Y", 0.8406, 0.2114, 0.724], ["Y", 0.3094, 0.0524, 0.6062], ["Y", 0.1914, 0.1134, 0.7216], ["Si", 0.7715, 0.5105, 0.7399], ["O", 0.9396, 0.989, 0.8114], ["O", 0.9123, 0.8772, 0.9744], ["O", 0.9022, 0.3136, 0.9696], ["O", 0.1871, 0.4082, 0.6592], ["O", 0.6548, 0.193, 0.7511], ["O", 0.0987, 0.9513, 0.7253], ["Si", 0.3872, 0.9308, 0.5192], ["O", 0.2209, 0.6417, 0.5644], ["Y", 0.3317, 0.0891, 0.8095]]}, "structure_after_r2scan": {"lattice_angstrom": [[11.814, 0.0, 0.0], [0.0, 11.814, 0.0], [0.0, 0.0, 32.676]], "sites_fractional": [["Ga", 0.0628, 0.0363, 0.456], ["Ga", 0.2514, 0.2697, 0.4395], ["Ga", 0.0554, 0.5341, 0.4524], ["Ga", 0.2503, 0.7635, 0.4556], ["Ga", 0.5279, 0.0073, 0.4438], ["Ga", 0.7182, 0.2115, 0.4541], ["Ga", 0.4802, 0.4416, 0.451], ["Ga", 0.7298, 0.7756, 0.4602], ["As", 0.1254, 0.3918, 0.4011], ["Sb", 0.3818, 0.1275, 0.4036], ["As", 0.1384, 0.886, 0.4088], ["Sb", 0.3898, 0.6277, 0.4131], ["As", 0.6247, 0.3566, 0.4071], ["Sb", 0.8878, 0.123, 0.4129], ["As", 0.6334, 0.8731, 0.4026], ["Sb", 0.8748, 0.6332, 0.4187], ["Ga", 0.0057, 0.2507, 0.3623], ["Ga", 0.2457, 0.0033, 0.3604], ["Ga", 0.007, 0.7524, 0.3658], ["Ga", 0.2526, 0.5138, 0.3615], ["Ga", 0.511, 0.2495, 0.3585], ["Ga", 0.7535, 0.0056, 0.3625], ["Ga", 0.5112, 0.749, 0.3615], ["Ga", 0.7454, 0.5021, 0.3662], ["As", 0.125, 0.125, 0.3163], ["Sb", 0.375, 0.375, 0.3163], ["As", 0.125, 0.625, 0.3163], ["Sb", 0.375, 0.875, 0.3163], ["As", 0.625, 0.125, 0.3163], ["Sb", 0.875, 0.375, 0.3163], ["As", 0.625, 0.625, 0.3163], ["Sb", 0.875, 0.875, 0.3163], ["Ga", 0.0087, 0.0, 0.2711], ["Ga", 0.2413, 0.25, 0.2711], ["Ga", 0.0087, 0.5, 0.2711], ["Ga", 0.2413, 0.75, 0.2711], ["Ga", 0.5087, 0.0, 0.2711], ["Ga", 0.7413, 0.25, 0.2711], ["Ga", 0.5087, 0.5, 0.2711], ["Ga", 0.7413, 0.75, 0.2711], ["As", 0.125, 0.375, 0.226], ["Sb", 0.375, 0.125, 0.226], ["As", 0.125, 0.875, 0.226], ["Sb", 0.375, 0.625, 0.226], ["As", 0.625, 0.375, 0.226], ["Sb", 0.875, 0.125, 0.226], ["As", 0.625, 0.875, 0.226], ["Sb", 0.875, 0.625, 0.226], ["Ga", 0.0087, 0.25, 0.1808], ["Ga", 0.2413, 0.0, 0.1808], ["Ga", 0.0087, 0.75, 0.1808], ["Ga", 0.2413, 0.5, 0.1808], ["Ga", 0.5087, 0.25, 0.1808], ["Ga", 0.7413, 0.0, 0.1808], ["Ga", 0.5087, 0.75, 0.1808], ["Ga", 0.7413, 0.5, 0.1808], ["As", 0.125, 0.125, 0.1356], ["Sb", 0.375, 0.375, 0.1356], ["As", 0.125, 0.625, 0.1356], ["Sb", 0.375, 0.875, 0.1356], ["As", 0.625, 0.125, 0.1356], ["Sb", 0.875, 0.375, 0.1356], ["As", 0.625, 0.625, 0.1356], ["Sb", 0.875, 0.875, 0.1356], ["Ga", 0.0021, 0.0072, 0.0916], ["Ga", 0.2396, 0.2494, 0.0889], ["Ga", 0.0022, 0.5028, 0.0863], ["Ga", 0.2326, 0.7586, 0.0922], ["Ga", 0.5133, 0.996, 0.0873], ["Ga", 0.741, 0.2464, 0.0902], ["Ga", 0.5071, 0.5043, 0.0937], ["Ga", 0.7428, 0.7421, 0.0859], ["As", 0.1191, 0.3727, 0.0423], ["Sb", 0.3666, 0.1154, 0.0411], ["As", 0.1229, 0.8903, 0.0475], ["Sb", 0.3622, 0.624, 0.052], ["As", 0.6264, 0.3866, 0.0488], ["Sb", 0.864, 0.1143, 0.0433], ["As", 0.6225, 0.8632, 0.0395], ["Sb", 0.8674, 0.6164, 0.0329], ["Ga", 0.0013, 0.2387, 0.0004], ["Ga", 0.1986, 0.0279, 0.9947], ["Ga", 0.0071, 0.7763, 0.0017], ["Ga", 0.2589, 0.4865, 0.0021], ["Ga", 0.4619, 0.3004, 0.0193], ["Ga", 0.7794, 0.9512, 0.9954], ["Ga", 0.484, 0.733, 0.0004], ["Ga", 0.6878, 0.5115, 0.989], ["O", 0.1498, 0.1681, 0.4704], ["O", 0.9128, 0.8001, 0.5431], ["O", 0.7046, 0.0101, 0.9518], ["O", 0.1527, 0.9604, 0.8089], ["O", 0.8975, 0.7924, 0.6831], ["O", 0.7011, 0.2223, 0.6649], ["Y", 0.8219, 0.643, 0.5588], ["O", 0.2062, 0.8674, 0.5941], ["O", 0.7779, 0.2195, 0.5885], ["Y", 0.2745, 0.5239, 0.5154], ["O", 0.4322, 0.4673, 0.743], ["O", 0.4482, 0.6837, 0.6922], ["O", 0.3022, 0.0692, 0.8727], ["O", 0.3401, 0.3796, 0.4695], ["O", 0.7594, 0.5495, 0.8635], ["O", 0.113, 0.7418, 0.9593], ["O", 0.4771, 0.4477, 0.6369], ["Y", 0.1282, 0.5519, 0.6206], ["O", 0.0765, 0.4488, 0.502], ["Y", 0.352, 0.4015, 0.6841], ["O", 0.8603, 0.0299, 0.5464], ["O", 0.804, 0.6658, 0.625], ["O", 0.207, 0.2011, 0.7752], ["Y", 0.5221, 0.3197, 0.7728], ["O", 0.3553, 0.7699, 0.9665], ["O", 0.5541, 0.8914, 0.9058], ["Y", 0.6424, 0.715, 0.8842], ["O", 0.2742, 0.8265, 0.5106], ["O", 0.9079, 0.2786, 0.648], ["O", 0.2589, 0.7474, 0.8973], ["Y", 0.0154, 0.3985, 0.6965], ["Si", 0.5713, 0.5982, 0.5235], ["Y", 0.9341, 0.8256, 0.9072], ["Si", 0.7775, 0.292, 0.6319], ["O", 0.5884, 0.9778, 0.683], ["O", 0.1339, 0.1329, 0.5776], ["O", 0.9827, 0.4211, 0.8342], ["O", 0.0241, 0.9422, 0.5009], ["O", 0.0156, 0.2245, 0.7253], ["Y", 0.7711, 0.9424, 0.6619], ["Y", 0.4704, 0.4939, 0.9356], ["Y", 0.7076, 0.1094, 0.8101], ["O", 0.0387, 0.9601, 0.8814], ["O", 0.2545, 0.7899, 0.696], ["Si", 0.5157, 0.8529, 0.8042], ["O", 0.3373, 0.6707, 0.779], ["O", 0.9306, 0.4836, 0.9178], ["O", 0.8064, 0.6771, 0.9242], ["Y", 0.0064, 0.5902, 0.7992], ["O", 0.4404, 0.9147, 0.4744], ["O", 0.5665, 0.7298, 0.8213], ["O", 0.4098, 0.2451, 0.8215], ["O", 0.5067, 0.8206, 0.7556], ["O", 0.9343, 0.9969, 0.635], ["O", 0.6386, 0.4162, 0.9472], ["Si", 0.8625, 0.586, 0.8934], ["Y", 0.4332, 0.3211, 0.5897], ["O", 0.8504, 0.4797, 0.522], ["O", 0.8219, 0.3992, 0.716], ["Y", 0.2643, 0.5002, 0.7742], ["O", 0.6213, 0.0968, 0.4744], ["O", 0.4085, 0.185, 0.6301], ["O", 0.2906, 0.6386, 0.6376], ["O", 0.0255, 0.7331, 0.6203], ["Y", 0.5223, 0.6275, 0.7534], ["O", 0.063, 0.1415, 0.8419], ["O", 0.9944, 0.3172, 0.5559], ["O", 0.4649, 0.3449, 0.8933], ["Y", 0.9567, 0.1429, 0.5961], ["Si", 0.376, 0.3439, 0.8543], ["O", 0.7617, 0.2465, 0.5052], ["Y", 0.6795, 0.1044, 0.5431], ["O", 0.9797, 0.5707, 0.6674], ["O", 0.3803, 0.3935, 0.9862], ["O", 0.1026, 0.1419, 0.9751], ["O", 0.044, 0.3004, 0.9109], ["O", 0.5672, 0.2534, 0.5555], ["O", 0.6465, 0.2801, 0.8325], ["O", 0.3361, 0.0429, 0.5352], ["O", 0.8506, 0.2348, 0.7898], ["Y", 0.1586, 0.2507, 0.5322], ["O", 0.7641, 0.8803, 0.887], ["Y", 0.6392, 0.267, 0.8984], ["Si", 0.9217, 0.6874, 0.6509], ["Si", 0.5366, 0.8802, 0.5987], ["O", 0.6774, 0.5814, 0.7068], ["O", 0.1821, 0.5677, 0.8324], ["Si", 0.2433, 0.709, 0.945], ["O", 0.7289, 0.4151, 0.6185], ["O", 0.3221, 0.9889, 0.7433], ["O", 0.5728, 0.6192, 0.9765], ["Y", 0.2143, 0.8309, 0.7644], ["Y", 0.5399, 0.155, 0.685], ["O", 0.7958, 0.8985, 0.4851], ["O", 0.6436, 0.9635, 0.5949], ["O", 0.0865, 0.4468, 0.7585], ["Y", 0.0419, 0.2728, 0.7923], ["O", 0.5889, 0.9659, 0.8096], ["Y", 0.4351, 0.8883, 0.6997], ["O", 0.557, 0.7467, 0.61], ["O", 0.4183, 0.2559, 0.7173], ["O", 0.0503, 0.7494, 0.7719], ["O", 0.8224, 0.0117, 0.7187], ["Y", 0.3533, 0.7356, 0.5863], ["O", 0.4385, 0.624, 0.5338], ["O", 0.3912, 0.4636, 0.8289], ["Y", 0.1111, 0.4605, 0.8809], ["O", 0.3908, 0.8639, 0.8283], ["O", 0.662, 0.0872, 0.8801], ["Y", 0.1049, 0.7866, 0.5493], ["Y", 0.1516, 0.1337, 0.9038], ["Si", 0.9759, 0.4434, 0.5379], ["O", 0.4676, 0.8703, 0.5526], ["O", 0.2443, 0.9918, 0.9443], ["Y", 0.6214, 0.5728, 0.6391], ["Si", 0.0406, 0.0065, 0.8337], ["Y", 0.3612, 0.9163, 0.9006], ["O", 0.2781, 0.3775, 0.556], ["O", 0.5693, 0.4781, 0.4975], ["Si", 0.8938, 0.9215, 0.5187], ["O", 0.2545, 0.5614, 0.7088], ["O", 0.8428, 0.5635, 0.7693], ["Si", 0.9166, 0.3417, 0.9217], ["Si", 0.6705, 0.969, 0.9058], ["O", 0.6439, 0.561, 0.5646], ["O", 0.8174, 0.3091, 0.8898], ["O", 0.2555, 0.5662, 0.9493], ["O", 0.4243, 0.9112, 0.6265], ["O", 0.9931, 0.5459, 0.5709], ["Y", 0.0863, 0.8948, 0.6555], ["O", 0.6583, 0.4565, 0.7713], ["O", 0.6596, 0.6925, 0.5036], ["Y", 0.9323, 0.8831, 0.7501], ["O", 0.4838, 0.6294, 0.8932], ["O", 0.195, 0.0409, 0.6583], ["O", 0.9635, 0.6553, 0.8693], ["Y", 0.7917, 0.3952, 0.8225], ["O", 0.1565, 0.6435, 0.4747], ["Si", 0.311, 0.667, 0.6858], ["Y", 0.7037, 0.3737, 0.5465], ["Y", 0.3541, 0.6595, 0.8462], ["O", 0.247, 0.333, 0.872], ["Y", 0.8227, 0.2025, 0.7225], ["Y", 0.2904, 0.0475, 0.6036], ["Y", 0.1718, 0.1053, 0.7193], ["Si", 0.7544, 0.5024, 0.7379], ["O", 0.9245, 0.9798, 0.8083], ["O", 0.905, 0.8713, 0.9733], ["O", 0.8916, 0.3081, 0.9687], ["O", 0.1708, 0.4006, 0.657], ["O", 0.6376, 0.1837, 0.7496], ["O", 0.0825, 0.942, 0.7227], ["Si", 0.3778, 0.9244, 0.5176], ["O", 0.2089, 0.6354, 0.5626], ["Y", 0.3138, 0.0827, 0.8071]]}, "definitions": "The barrier for holes is the channel's valence edge less the insulator's, and that for electrons is the insulator's conduction edge less the channel's. By our own rule, the glass's valence edge passes over one filled level for every 20 anions, which in oxides usually puts it 0.2 to 0.7 eV under the highest, and with nitrogen can put it further. Its conduction edge passes over up to as many empty levels that are spread over fewer than ten atoms.", "run_times": ["r²SCAN and HSE06 on the channel's crystal in our DFT code (8 atoms): 91 s on 16 vCPUs (AMD EPYC).", "melt, quench and vibrations of the glass with PET-MAD, 6 runs (106 atoms): 1,943 to 2,225 s each on 4 vCPUs (AMD EPYC).", "r²SCAN relaxation of the glass in our DFT code, 6 runs (106 atoms): 108 to 1,017 s each on 16 vCPUs (AMD EPYC, Intel Xeon).", "levels of the glass in our DFT code, once with HSE06 and twice with dielectric-dependent PBE0, 6 runs (106 atoms): 289 to 596 s each on 16 vCPUs (AMD EPYC, Intel Xeon).", "melt and quench of the insulator on the channel with PET-MAD, 10 runs (243 atoms): 502 to 1,318 s each on 16 vCPUs (AMD EPYC, Intel Xeon).", "r²SCAN relaxation of the stack in our DFT code, 10 runs (243 atoms): 240 to 669 s each on 16 vCPUs (AMD EPYC, Intel Xeon)."]}